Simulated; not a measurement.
{"formula": "TlCuHg2F8", "space_group": "P-1", "property": "magnetic ground state among collinear orders", "method": {"name": "r²SCAN+U (U = 3 eV on Cu)", "program": "dft", "known_error": "It can choose the wrong order, or give one to a crystal that really has none, and on three antiferromagnets of divalent Cu in our tests, r²SCAN with a U made the strongest coupling 1.3 to 1.9 times the measured one. Its competing phases and elements may have used any of our builds. Put on one zero, their energies agreed within 0.13 meV per atom in nine of ten, but about one magnetic run in fifty ended in another state."}, "notes": ["The moments are spins alone, and a site's is that within a sphere whose radius is about 0.4 of its atom's shortest bond.", "A label such as F2 counts that element's sites, in the structure's order.", "The values with spin–orbit coupling rest on a further run, with no atom moved and the spins started along c. All the others leave it out."], "caution": "Some of these results are doubtful; see the notes after them.", "structure": {"cell": {"a": 3.913, "b": 5.464, "c": 7.974, "alpha": 84.76, "beta": 89.04, "gamma": 85.13}, "sites": [["Tl", "1a", 0, 0, 0], ["Cu", "1b", 0, 0, 0.5], ["Hg", "2i", 0.4907, 0.4719, 0.2631], ["F", "2i", 0.0389, 0.3129, 0.7678], ["F", "2i", 0.0526, 0.1742, 0.2857], ["F", "2i", 0.4012, 0.7717, 0.4773], ["F", "2i", 0.5037, 0.7541, 0.9757]], "relaxed_in": "r²SCAN+U (U = 3 eV on Cu)", "starting_structure": "a calculated one from the Alexandria database"}, "values": {"magnetic_order": "antiferromagnetic", "kind_of_order_is_decided_in_this_method": false, "net_moment_μB_per_formula_unit": 0.0, "site_moments_μB": {"Tl": [0.06, -0.06], "Cu": [0.78, -0.78], "F2": [0.04, -0.04], "F3": [0.05, -0.05]}, "with_spin_orbit": {"sizes_of_spin_moments_μB": {"Cu": 0.78}}, "without_it_on_the_same_k_points": {"sizes_of_spin_moments_μB": {"Cu": 0.78}}, "list_of_orders": [{"order": "the ground state's order (spins opposed in all of the Cu–Cu pairs at 3.91 Å, all at 5.46 Å and none at 7.97 Å)", "energy_meV_per_magnetic_atom": -1.0}, {"order": "parallel spins", "energy_meV_per_magnetic_atom": 0}, {"order": "spins opposed in none of the Cu–Cu pairs at 3.91 Å, all at 5.46 Å and none at 7.97 Å", "energy_meV_per_magnetic_atom": 0.1}, {"order": "spins opposed in all of the Cu–Cu pairs at 3.91 Å, all at 5.46 Å and all at 7.97 Å", "energy_meV_per_magnetic_atom": 0.2}]}, "ground_state": {"method": "r²SCAN+U", "program": "dft", "energy_above_hull_meV_per_atom": 62}, "notes_on_the_results": {"notes": ["By their coarse meshes of k-points, the list's energies can be several meV off.", "The magnetic order is undecided, since the lowest states are too close to rank with confidence. One of them has a net moment of 1.0 μB per formula unit, and the values are for another. Spins are opposed in all of the Cu–Cu pairs at 3.91 Å and in all at 5.46 Å. The spins form alternating (110) layers, 3.3 Å apart.", "This is the lowest state found from nine collinear starts. The list's distances and energies, per Cu, are from rougher runs with fewer k-points, on the structure relaxed from parallel spins. With the two compared states relaxed and with the full k-points, this state lies 2.2 meV per Cu below parallel spins. The list leaves out further states, from +0.3 up.", "The electrons with a U may settle in several states, and this is the lowest that a search found in this cell.", "The crystal comes out as a metal with its U, which suits insulators: a U favours moments, and an order of charges or orbitals that would open a gap can be missed."]}}